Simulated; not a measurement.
{"formula": "Co6Zn2CN", "space_group": "P4/mmm", "property": "magnetic moments under pressure", "method": {"name": "r²SCAN, from cells of slightly less and more volume with the shape and atoms relaxed, at 0 K", "program": "dft", "known_error": "In our tests of r²SCAN on three strongly magnetic metals, the net moment's fall with pressure was within 12% of the measured one in two of them, but three times too small in YFe₂, and in 29 crystals whose d ln m/d ln V was 1 or more, another meta-GGA found no magnetic order in half, and typically differed by a factor of two in the rest."}, "notes": ["The remaining notes are on the crystal's structure and ground state.", "r²SCAN can give a metal moments that are too large, or that the real one lacks, and can choose the wrong order.", "r²SCAN puts the magnetic metals Cr, Fe and Co too low in energy beside many of their compounds, so this crystal's energy above the hull may be too high."], "caution": "The crystal's structure or ground state is in some doubt; see the notes after the results.", "structure": {"cell": {"a": 3.717, "c": 7.459}, "sites": [["Co", "2e", 0, 0.5, 0.5], ["Co", "2f", 0, 0.5, 0], ["Co", "2g", 0, 0, 0.2502], ["Zn", "2h", 0.5, 0.5, 0.247], ["C", "1a", 0, 0, 0], ["N", "1b", 0, 0, 0.5]], "relaxed_in": "r²SCAN", "starting_structure": "a calculated one, made by putting other elements into a structure from the Materials Project or the Crystallography Open Database and relaxing it with the learned potential PET-OMat"}, "values": {"log_moment_slope_with_log_volume": 1.41, "hydrostatic_bulk_modulus_GPa": 216}, "ground_state": {"method": "r²SCAN", "program": "dft", "energy_above_hull_meV_per_atom": 78, "magnetic_order": "ferromagnetic", "kind_of_order_is_decided_in_this_method": false}, "notes_on_the_results": {"notes": ["With 2% less and more volume (steps of 0.02 in ln V), and the shape and atoms relaxed, in the same magnetic order, the pressure changes by +4.56 and −4.07 GPa, which is a bulk modulus of 216 GPa. Each 1% of volume changes a by 0.33% and c by 0.34%.", "The integral of the spin density's size, which is 0.77 μB per atom, changes by −2.53% when squeezed and by +3.12% when stretched, so d ln m/d ln V is 1.41. The net moment changes by −0.149 and +0.201 μB per formula unit.", "The remaining notes are on the crystal's structure and ground state.", "The magnetic order is undecided, since the lowest states are too close to rank with confidence."]}, "run_times": {"this_property": ["r²SCAN relaxation in a fixed cell, 5 runs (10 atoms, 968 k-points, spin-polarised): from 14 s (2 steps) to 48 s (4 steps) on 16 vCPUs, summing to 1.9 min."]}}